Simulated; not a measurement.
{"formula": "Rh2AuSi4", "space_group": "R-3m", "property": "Mössbauer parameters", "of": {"nucleus": "197Au"}, "method": {"name": "r²SCAN", "program": "dft", "known_error": "Those of linear gold(I) were 11 to 38% too small, and those of square-planar gold(III) up to 1.9 mm/s off, most of all where the measured one is near zero."}, "notes": ["Spin–orbit coupling is left out, which can move the gradients at and beside Au. In our tests it moved some heavy elements' by next to nothing, and Bi's in Bi₂Se₃ by over half.", "The line was fitted to shifts from −1.47 to +2.45 mm/s, so one outside that range may be further off."], "structure": {"cell": {"a": 3.811, "c": 26.169}, "sites": [["Rh", "6c", 0, 0, 0.1018], ["Au", "3a", 0, 0, 0], ["Si", "6c", 0, 0, 0.1939], ["Si", "6c", 0, 0, 0.3927]], "relaxed_in": "r²SCAN", "starting_structure": "a guess, made by putting other elements into a known structure and scaling its cell"}, "values": {"sites": {"Au": {"isomer_shift_mm_per_s": null, "quadrupole_splitting_mm_per_s": -3.1, "Vzz_1e21_V_per_m2": -29.2, "asymmetry": 0, "Vzz_axis": "along c (towards a neighbouring Rh)"}}}, "ground_state": {"method": "r²SCAN", "program": "dft", "energy_above_hull_meV_per_atom": 112, "magnetic_order": "none"}, "notes_on_the_results": {"notes": ["The parameters are for atoms at rest. Velocities are for the γ ray of 77.3 keV. The splitting has the sign of eQVzz, for the ground level's tabulated quadrupole moment Q of +547 mb (Stone, IAEA, INDC(NDS)-0833, 2021).", "At Au the isomer shift comes out as +2.60 mm/s.", "By Löwdin's projections in the DFT code, Au's d orbitals hold 9.51 electrons, and dxy + dx²−y² − (dxz + dyz)/2 − dz² is +0.05, with z along the axis of Vzz. These counts move charge from anions to cations, so they compare only between sites with like neighbours, and to about 0.03 electron. A positive imbalance makes Vzz more positive, but uneven p orbitals, which aren't counted, often outweigh it.", "The isomer shift is against a source in Pt, from the density at the nucleus by a straight line that is fitted to the measured shifts of 12 sites. It misses those by nearly a fifth of their range, so the shift isn't given as a value."]}, "run_times": {"this_property": ["r²SCAN single point with electric field gradients (7 atoms, 4,624 k-points): 2.0 min on 4 vCPUs (Intel Xeon).", "r²SCAN single point with electric field gradients on a coarser k-mesh as a check (7 atoms, 2,646 k-points): 20 s on 4 vCPUs (Intel Xeon).", "r²SCAN single point (7 atoms, 968 k-points): 16 s on 4 vCPUs (AMD EPYC).", "Together these used 10 vCPU-minutes."]}}